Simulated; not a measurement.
{"material": "amorphous Sr₀.₈B₀.₂O₁.₁ on GaN", "family": "amorphous insulators on GaN and silicon carbide", "design": {"channel": "GaN", "host": "Sr", "guest": "B", "share": 0.2, "nitrogen": 0}, "what": "band alignment of amorphous Sr₀.₈B₀.₂O₁.₁ on GaN(0001)", "method": "The line-up is the mean of 10 stacks in r²SCAN, and the insulator's edges are the median of 6 vibrating cells in dielectric-dependent PBE0. All were quenched with the learned potential PET-MAD. The channel's edges are HSE06's, with spin–orbit coupling. The code is our DFT code, but for the channel's lattice and spin–orbit shift and the permittivity, which are VASP's. The interfaces are abrupt, with no interlayer. A stack has a gap if r²SCAN gives it over 0.3 eV at its one k-point. The others are averaged in, and the barriers are unsound if they are the majority. VASP is version 6.6.1, in our patched build r9 for the channel, and our patched build r10 for the permittivity. Stacks and cells of the glass are tested by their structures, with limits of our own, and those that fail are left out of the means. A stack fails if no chain of bonds leads through its insulator, if it holds a molecule of N₂, or if it partly crystallised. A cell of the glass fails for either of the last two reasons, and also counts as partly crystallised if neighbouring cations' bond-order vectors q₆ overlap by over 0.5 on average. One with a bond between two anions is also run in r²SCAN on 2×2×2 k-points, and fails unless it has a gap of at least 0.5 eV there. Any that fail several tests are counted under only one. The method's own check against measurements was made without these tests. PET-MAD gives forces in two ways, as the gradient of its energy and by a quicker direct prediction, which needn't agree with it. The glass alone was quenched with the gradient. The stacks, and the glasses in the method's own check against measurements, were quenched with the direct forces. On average, the middles of the stacks' films are 87% as dense as the glass. The optical permittivity is from r²SCAN in VASP.", "check_against_measurements": {"summary": "Barriers for holes were compared with 18 photoemission values from three groups, mostly of simple oxides on GaN. A change of insulator within one group's values was 0.63 eV off, against 1.03 eV for predicting no change, but among the metal oxides alone it was hardly better than predicting no change. Barriers for electrons failed the same check (1.6 eV off, no better than no change), and oxynitrides, the interface's own dipole and the other properties are unchecked.", "properties": {"barrier for holes": {"bar": "missed, with an error in a change of 0.63 eV, where 0.5 was allowed and predicting no change gives 1.03", "least_change_taken_as_resolved": "0.65 eV"}}, "failed": {"barrier for electrons": "an error in a change of 1.63 eV, against a bar of 0.50 and 1.60 for predicting no change"}}, "known_limit": "Against 12 measured cases on GaN and SiC, ten of this method's conduction edges were within about 0.8 eV, as often high as low. MgO's was about 3 eV too low, and that of an oxide of Al and Ti 1.5 eV too high. So a change in the barrier for electrons between insulators was no better than predicting none.", "caveats": ["By our own rule, a cell is partly crystallised if its cations' strongest Bragg peak is over half a perfect crystal's. Glassy ones have 0.15 to 0.4 of it, and some lie between.", "The hybrid's gaps of these glasses can miss those of real films by about 2 eV either way. Silica's is 9.9 eV against a measured 8.9 (Afanas'ev and Stesmans, 2000), and MgO's barriers on GaN are 2.3 eV for holes and 0.1 for electrons, against a measured 1.2 and 2.8 (Supardan and colleagues, 2019)."], "percent_of_stacks_with_a_gap": 100.0, "channel_gap_ev": 3.154, "values": {"electron_barrier_ev": 1.612, "hole_barrier_ev": 0.4, "insulator_gap_ev": 5.165, "density_g_cm3": 4.084, "optical_permittivity": 3.065}, "standard_errors_of_sampling": {"electron_barrier_ev": 0.2, "hole_barrier_ev": 0.184, "insulator_gap_ev": 0.141, "density_g_cm3": 0.031, "optical_permittivity": 0.016}, "tests_of_the_structures": {"stacks": {"calculated": 10, "passed": 10}, "cells_of_the_glass": {"calculated": 6, "passed": 6}}, "definitions": "The barrier for holes is the channel's valence edge less the insulator's, and that for electrons is the insulator's conduction edge less the channel's. By our own rule, the glass's valence edge passes over one filled level for every 20 anions, which in oxides usually puts it 0.2 to 0.7 eV under the highest, and with nitrogen can put it further. Its conduction edge passes over up to as many empty levels that are spread over fewer than ten atoms.", "run_times": ["r²SCAN and HSE06 on the channel's crystal in our DFT code (4 atoms): 11 s on 16 vCPUs (Intel Xeon).", "melt and quench of the insulator on the channel with PET-MAD, 10 runs (282 atoms): 996 to 1,590 s each on 16 vCPUs (AMD EPYC).", "r²SCAN relaxation of the stack in our DFT code, 10 runs (372 atoms): 498 to 1,105 s each on 16 vCPUs (AMD EPYC, Intel Xeon).", "melt, quench and vibrations of the glass with PET-MAD, on its energy's gradient, 6 runs (105 atoms): 4,225 to 4,439 s each on 4 vCPUs (AMD EPYC).", "r²SCAN relaxation of the glass in our DFT code, 6 runs (105 atoms): 137 to 455 s each on 16 vCPUs (AMD EPYC, Intel Xeon).", "levels of the glass in our DFT code, once with HSE06 and twice with dielectric-dependent PBE0, 6 runs (105 atoms): 234 to 678 s each on 16 vCPUs (AMD EPYC, Intel Xeon)."]}